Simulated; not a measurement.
{"formula": "GaAs", "crystal": "GaAs", "space_group": "F-43m", "property": "how much a point defect lowers the lattice thermal conductivity", "of": {"defect": "La on Ga's site", "site": "4a (0, 0, 0)", "charge": 0, "unpaired_electrons": 0, "guest's_distance_from_that_site_in_r²SCAN_Å": 0.95, "masses_amu": {"La": 138.9, "Ga": 69.7}, "1e20_per_cm3_as_percent_of_the_atoms": 0.23}, "series": ["Defects on Ga's site in GaAs, at a charge of 0, as scatterers of heat", "La on Ga's site in GaAs, at each charge, as a scatterer of heat", "La on Ga's site in different crystals, at a charge of 0, as a scatterer of heat"], "method": {"programs": "VASP 6.6.1 for the forces, phono3py 4.13 for three-phonon scattering and the Boltzmann equation, FourPhonon 1.3 for four-phonon scattering, and our own scripts for the sum over the three lowest branches, isotope scattering (by Tamura's formula), relaxations, force constants and T-matrix", "steps": ["The defect's spin and starting structure were taken from a separate search of ours in VASP, among several structures.", "It was relaxed in r²SCAN in supercells of 64 and 216 sites, and from r²SCAN's structure in HSE06 and in PBEsol in 64, each at that method's own lattice constants. Since one k-point can distort a defect in the small supercell, r²SCAN relaxed it there with 4 symmetric ones, and the force that one alone then leaves was taken out of the other two methods' relaxations. Its distances and stretching constants are given for the large supercell in r²SCAN, and for the small one in the other two.", "In each of those, force constants were calculated for the guest and its first neighbours, and for any far-moved or spin-bearing atoms and their neighbours, by moves of ±0.02 Å, with symmetry used for equivalent atoms. In r²SCAN's small supercell that was done for the nearest 20 atoms, out to about the second neighbours, and every method takes the outer ones' part from there. HSE06 and PBEsol take the change from the small supercell to the large one from r²SCAN. Further out, to about 11 Å, the change in the force constants comes from the defect's strain and the pure crystal's third-order constants.", "Each phonon's rate of scattering is the T-matrix's, which holds to all orders for one defect in an endless crystal (after Mingo and others, 2010). It's averaged over the defect's orientations, multiplied by the concentration, and added to the phonon's other rates. A rate that is given for a frequency is a weighted mean over the phonons within about 12% of it, each scaled to it as the fourth power (or within about 20% and as the square, for the pure crystal's). So near a sharp resonance it can be far from the rate at that very frequency. Mass and bonds interfere, so their separate parts don't add up to the whole. A resonance here is a frequency at which one scattering channel's phase shift rises through an odd multiple of π/2, where that channel scatters as strongly as it can. It may be sharp or very broad, and is counted only if the shift goes on by at least 0.1π before it falls back. The shifts are found with the crystal's spectrum smoothed over about 0.2% of its highest frequency, so a resonance that needs a sharper feature of that spectrum, such as a flat band's edge, isn't counted. In 200 tests on coarser grids of frequencies and wavevectors, 96% gave the same result within 3%. In the others the lowest resonance moved by up to 60%, or was found on only one grid.", "The pure crystal was relaxed in each method, at 0 K and with no thermal expansion. HSE06's was relaxed in r²SCAN with the hybrid's change in the forces and stress added, as found in a supercell of 64 atoms.", "Its harmonic force constants come from moving each atom by ±0.02 Å, in r²SCAN in a supercell of 216 atoms. HSE06's and PBEsol's are those, plus the method's own difference from r²SCAN in 64 atoms. Each supercell has one k-point, away from Γ, and a cutoff of 420 eV. The host's Ga has its d shell in the PAW core. The dipoles' long-range part has VASP's Born charges in PBEsol, and the electronic permittivity in r²SCAN from our DFT code. It's multiplied by 1.01 in HSE06 and 0.88 in PBEsol, as fitted to their distant force constants.", "Its third- and fourth-order constants were fitted to the forces in small, randomly shaken supercells, in r²SCAN and in PBEsol. HSE06 has no fit of its own. It takes r²SCAN's, with the third order multiplied by 1.03, the ratio of the two methods' cubic forces in one shaken supercell.", "The conductivity is the lattice's alone, with three-phonon, four-phonon and natural isotope scattering, and is a mean over directions unless one is named. Relaxation times were summed over a mesh of 29,791 wavevectors, except in the three lowest branches, which our own script summed over 6,000 distinct ones that crowd towards Γ. There the three- and four-phonon rates are interpolated, with the three-phonon ones near Γ calculated on meshes two and four times as fine. For longer waves than were calculated, both are taken to fall as the square of the frequency. What the full solution of the Boltzmann equation adds to the relaxation times' result was taken from a mesh of 9,261 wavevectors, and the tunnelling between branches was added."], "known_error": "This method missed our pass mark against measurements at 300 K. For 11 impurities that give few free carriers, r²SCAN's added thermal resistivity is typically off by a factor of 1.6, either way, where the mark was 1.5. The worst three are off by 2.5 to 3, and the conductivity itself typically by 22%. Of 21 pairs of their samples that differ clearly, 15 are in the right order. A twelfth impurity gave no result. The change in the force constants is cut off beyond the nearest atoms, in every method alike. Against r²SCAN's own forces for a frozen sound wave, on ten dopants, that put the bonds' part of the scattering off by about 10% in the middle of the acoustic band, and by a typical factor of 1.5 (2.7 at worst) at the lowest frequencies tested, either way. Against published calculations of 12 defects, r²SCAN's added resistivity is within 40% for nine. For three shallow dopants it's about two to four times smaller than theirs, which we haven't explained."}, "results": {"r²SCAN": {"mean_conductivity_at_300_K_W_per_m_K": {"pure": 43.2, "1e17 per cm³": 43.0, "1e18 per cm³": 41.4, "1e19 per cm³": 33.8, "1e20 per cm³": 17.5, "1e21 per cm³": 6.54}, "defects_per_cm3_that_lower_it_by": {"a tenth": 3.1e+18, "half": 5.7e+19}, "with_1e20_defects_per_cm3": {"fall_at_300_K_percent": 59, "added_thermal_resistivity_at_300_K_m_K_per_kW": 34, "conductivity_at_300_K_with_part_of_the_scattering_W_per_m_K": {"the change of mass alone": 32.9, "the change of the bonds alone": 18.8}, "other_conductivities_W_per_m_K": {"at 200 K": {"pure": 70.5, "with_defects": 23.0}, "at 400 K": {"pure": 30.7, "with_defects": 14.3}, "at 600 K": {"pure": 19.0, "with_defects": 10.6}, "with boundaries that limit free paths to 20 nm, at 300 K": {"pure": 7.19, "with_defects": 4.89}, "with boundaries that limit free paths to 100 nm, at 300 K": {"pure": 16.6, "with_defects": 8.4}, "with boundaries that limit free paths to 1000 nm, at 300 K": {"pure": 31.2, "with_defects": 11.9}}, "below_which_half_of_the_heat_is_carried_by_relaxation_times_at_300_K": {"frequency_THz": {"pure": 1.8}, "free_path_nm": {"pure": 190}}, "mean_scattering_rates_of_phonons_at_300_K_per_ns": {"0.5 THz": {"by_the_defects": 0.19, "by_their_mass_alone": 0.011, "by_their_bonds_alone": 0.16, "in_the_pure_crystal": 2.2}, "1 THz": {"by_the_defects": 120, "by_their_mass_alone": 0.27, "by_their_bonds_alone": 10, "in_the_pure_crystal": 4.8}, "1.5 THz": {"by_the_defects": 130, "by_their_mass_alone": 3.4, "by_their_bonds_alone": 54, "in_the_pure_crystal": 9.0}, "2 THz": {"by_the_defects": 95, "by_their_mass_alone": 31, "by_their_bonds_alone": 100, "in_the_pure_crystal": 30}, "3 THz": {"by_the_defects": 73, "by_their_mass_alone": 15, "by_their_bonds_alone": 72, "in_the_pure_crystal": 49}, "4 THz": {"by_the_defects": 85, "by_their_mass_alone": 3.9, "by_their_bonds_alone": 40, "in_the_pure_crystal": 85}}}, "lowest_resonance": {"frequency_THz": 0.96}, "the_guest's_neighbours": [{"to": "3 As", "distance_Å": 2.79, "stretching_constant_eV_per_Å2": 7.5}, {"to": "1 As", "distance_Å": 3.14, "stretching_constant_eV_per_Å2": 2.2}], "Ga's_neighbours_in_the_pure_crystal": [{"to": "4 As", "distance_Å": 2.46, "stretching_constant_eV_per_Å2": 5.9}], "principal_stiffnesses_against_moving_that_atom_alone_eV_per_Å2": {"La": [2.7, 12.9, 12.9], "Ga in the pure crystal": [9.6, 9.6, 9.6]}}, "HSE06": {"mean_conductivity_at_300_K_W_per_m_K": {"pure": 46.9, "1e17 per cm³": 46.7, "1e18 per cm³": 45.0, "1e19 per cm³": 36.7, "1e20 per cm³": 18.2, "1e21 per cm³": 6.04}, "defects_per_cm3_that_lower_it_by": {"a tenth": 3.1e+18, "half": 5.4e+19}, "with_1e20_defects_per_cm3": {"fall_at_300_K_percent": 61, "added_thermal_resistivity_at_300_K_m_K_per_kW": 33, "conductivity_at_300_K_with_part_of_the_scattering_W_per_m_K": {"the change of mass alone": 35.3, "the change of the bonds alone": 19.2}, "other_conductivities_W_per_m_K": {"at 200 K": {"pure": 76.5, "with_defects": 23.4}, "at 400 K": {"pure": 33.4, "with_defects": 15.1}, "at 600 K": {"pure": 20.8, "with_defects": 11.3}, "with boundaries that limit free paths to 20 nm, at 300 K": {"pure": 7.42, "with_defects": 5.07}, "with boundaries that limit free paths to 100 nm, at 300 K": {"pure": 17.3, "with_defects": 8.88}, "with boundaries that limit free paths to 1000 nm, at 300 K": {"pure": 33.3, "with_defects": 12.7}}, "below_which_half_of_the_heat_is_carried_by_relaxation_times_at_300_K": {"frequency_THz": {"pure": 1.8}, "free_path_nm": {"pure": 220}}, "mean_scattering_rates_of_phonons_at_300_K_per_ns": {"0.5 THz": {"by_the_defects": 0.54, "by_their_mass_alone": 0.011, "by_their_bonds_alone": 0.33, "in_the_pure_crystal": 1.9}, "1 THz": {"by_the_defects": 6.5, "by_their_mass_alone": 0.25, "by_their_bonds_alone": 84, "in_the_pure_crystal": 4.4}, "1.5 THz": {"by_the_defects": 130, "by_their_mass_alone": 3.0, "by_their_bonds_alone": 35, "in_the_pure_crystal": 7.9}, "2 THz": {"by_the_defects": 94, "by_their_mass_alone": 30, "by_their_bonds_alone": 98, "in_the_pure_crystal": 27}, "3 THz": {"by_the_defects": 71, "by_their_mass_alone": 15, "by_their_bonds_alone": 70, "in_the_pure_crystal": 50}, "4 THz": {"by_the_defects": 74, "by_their_mass_alone": 3.5, "by_their_bonds_alone": 30, "in_the_pure_crystal": 70}}}, "the_guest's_neighbours": [{"to": "3 As", "distance_Å": 2.77, "stretching_constant_eV_per_Å2": 7.9}, {"to": "1 As"}], "Ga's_neighbours_in_the_pure_crystal": [{"to": "4 As", "distance_Å": 2.45, "stretching_constant_eV_per_Å2": 6.1}], "principal_stiffnesses_against_moving_that_atom_alone_eV_per_Å2": {"La": [2.5, 13.2, 13.2], "Ga in the pure crystal": [10.0, 10.0, 10.0]}}, "PBEsol": {"mean_conductivity_at_300_K_W_per_m_K": {"pure": 36.9, "1e17 per cm³": 36.8, "1e18 per cm³": 35.6, "1e19 per cm³": 29.4, "1e20 per cm³": 16.5, "1e21 per cm³": 6.75}, "defects_per_cm3_that_lower_it_by": {"a tenth": 3.4e+18, "half": 7.1e+19}, "with_1e20_defects_per_cm3": {"fall_at_300_K_percent": 55, "added_thermal_resistivity_at_300_K_m_K_per_kW": 34, "conductivity_at_300_K_with_part_of_the_scattering_W_per_m_K": {"the change of mass alone": 28.5, "the change of the bonds alone": 17.7}, "other_conductivities_W_per_m_K": {"at 200 K": {"pure": 61.0, "with_defects": 22.4}, "at 400 K": {"pure": 26.2, "with_defects": 13.2}, "at 600 K": {"pure": 16.1, "with_defects": 9.56}, "with boundaries that limit free paths to 20 nm, at 300 K": {"pure": 6.14, "with_defects": 4.12}, "with boundaries that limit free paths to 100 nm, at 300 K": {"pure": 13.6, "with_defects": 6.83}, "with boundaries that limit free paths to 1000 nm, at 300 K": {"pure": 25.8, "with_defects": 10.3}}, "below_which_half_of_the_heat_is_carried_by_relaxation_times_at_300_K": {"frequency_THz": {"pure": 1.6}, "free_path_nm": {"pure": 250}}, "mean_scattering_rates_of_phonons_at_300_K_per_ns": {"0.5 THz": {"by_the_defects": 0.2, "by_their_mass_alone": 0.014, "by_their_bonds_alone": 0.17, "in_the_pure_crystal": 1.9}, "1 THz": {"by_the_defects": 6.5, "by_their_mass_alone": 0.37, "by_their_bonds_alone": 4.5, "in_the_pure_crystal": 5.0}, "1.5 THz": {"by_the_defects": 140, "by_their_mass_alone": 7.1, "by_their_bonds_alone": 110, "in_the_pure_crystal": 11}, "2 THz": {"by_the_defects": 88, "by_their_mass_alone": 28, "by_their_bonds_alone": 92, "in_the_pure_crystal": 44}, "3 THz": {"by_the_defects": 72, "by_their_mass_alone": 14, "by_their_bonds_alone": 77, "in_the_pure_crystal": 70}, "4 THz": {"by_the_defects": 81, "by_their_mass_alone": 5.6, "by_their_bonds_alone": 69, "in_the_pure_crystal": 130}}}, "lowest_resonance": {"frequency_THz": 1.4}, "the_guest's_neighbours": [{"to": "3 As", "distance_Å": 2.77, "stretching_constant_eV_per_Å2": 7.3}, {"to": "3 Ga", "distance_Å": 3.25, "stretching_constant_eV_per_Å2": 2.0}, {"to": "1 As", "distance_Å": 3.25, "stretching_constant_eV_per_Å2": 1.2}], "Ga's_neighbours_in_the_pure_crystal": [{"to": "4 As", "distance_Å": 2.46, "stretching_constant_eV_per_Å2": 5.9}], "principal_stiffnesses_against_moving_that_atom_alone_eV_per_Å2": {"La": [3.3, 12.0, 12.0], "Ga in the pure crystal": [9.3, 9.3, 9.3]}}}, "structure": {"host": {"cell_in_Å": {"r²SCAN": {"a": 5.672}, "HSE06": {"a": 5.667}, "PBEsol": {"a": 5.683}}, "sites_in_r²SCAN": [["Ga", "4a", 0.0, 0.0, 0.0], ["As", "4c", 0.25, 0.25, 0.25]], "starting_structure": "a measured one from the Crystallography Open Database"}, "the_guest's_place_in_r²SCAN_as_fractions_of_the_cell": [0.098, 0.903, 0.097], "nearby_atoms_in_r²SCAN_in_Å_from_the_guest_with_x_along_a_and_y_in_the_plane_of_a_and_b": [["La", 0.0, 0.0, 0.0], ["As", 1.07, 2.34, 1.07], ["As", -2.35, -1.07, 1.07], ["As", 1.07, -1.07, -2.34], ["As", -1.82, 1.81, -1.81], ["Ga", 2.35, 0.68, 2.36], ["Ga", -0.69, -2.36, 2.36], ["Ga", 2.35, -2.36, -0.68], ["As", 0.82, -0.83, 3.64], ["As", 3.64, -0.83, 0.83], ["As", 0.82, -3.64, 0.83], ["Ga", 2.38, 3.52, -0.57], ["Ga", -3.52, -2.39, -0.57], ["Ga", -0.57, -2.38, -3.52], ["Ga", 2.38, 0.57, -3.52], ["Ga", -3.52, 0.57, 2.39], ["Ga", -0.57, 3.52, 2.38]]}, "notes": {"on all the methods": ["These values are for this defect alone, spread at random, with no clusters or precipitates. The higher concentrations may be far more than the crystal can dissolve.", "In r²SCAN the guest has moved 0.9 Å off the site of the Ga that it replaces, so it isn't a plain substitution.", "Spin–orbit coupling is left out.", "In r²SCAN, the added resistivity at 1e20 per cm³ changes by 1.3% without the finest mesh of wavevectors, by relaxation times, and by 0.49% if the second neighbours' own force constants come from the strain alone.", "In the small supercell, one k-point leaves a force of up to 0.16 eV/Å in r²SCAN on the structure that was relaxed with several. So the defect feels its periodic images strongly there, and the other methods' differences from r²SCAN are less sure.", "The pure crystal's own force constants and scattering rates were calculated once beforehand, in 113 core-hours, which the runs below leave out."], "on r²SCAN": ["The guest is held so loosely that it would move by 0.19 Å (root mean square) along its softest direction at 300 K, against 0.09 Å in the pure crystal. Harmonic force constants describe that poorly, so these values are rough."], "on HSE06": ["The guest is held so loosely that it would move by 0.25 Å (root mean square) along its softest direction at 300 K, against 0.09 Å in the pure crystal. Harmonic force constants describe that poorly, so these values are rough."], "on PBEsol": ["Left free, it lost some of the symmetry of r²SCAN's structure in the small supercell, but gained under 1 meV by that. The single k-point lacks that symmetry too and is the likely cause, so it was relaxed again with the symmetry held, and that is the structure used."]}, "run_times": ["r²SCAN relaxation in VASP, 2 runs (64 to 216 atoms): 853 to 1,473 s each on 32 vCPUs (AMD EPYC).", "r²SCAN relaxation in VASP (64 atoms): 82 s on 16 vCPUs (AMD EPYC).", "r²SCAN force constants in VASP (64 atoms): 1,387 s on 16 vCPUs (AMD EPYC).", "the change in the force constants, and the supercell's stability, 4 runs: 1 to 2 s each on 4 vCPUs (AMD EPYC, Intel Xeon).", "r²SCAN force constants in VASP, 5 runs (216 atoms): 1,472 to 6,332 s each on 32 vCPUs (AMD EPYC, Intel Xeon).", "the T-matrix, and the Boltzmann equation in phono3py, 3 runs: 270 to 406 s each on 16 vCPUs (AMD EPYC).", "the scattering's phase shifts, for any resonances, 3 runs: 63 to 102 s each on 16 vCPUs (AMD EPYC).", "HSE06 relaxation in VASP (64 atoms): 608 s on 16 vCPUs (AMD EPYC).", "HSE06 force constants in VASP, 2 runs (64 atoms): 725 to 3,195 s each on 16 vCPUs (Intel Xeon).", "PBEsol relaxation in VASP, 2 runs (64 atoms): 110 to 133 s each on 16 vCPUs (AMD EPYC).", "PBEsol force constants in VASP (64 atoms): 708 s on 16 vCPUs (AMD EPYC)."]}